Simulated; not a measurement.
{"formula": "InSb3", "space_group": "Amm2", "property": "Mössbauer parameters", "of": {"nucleus": "121Sb"}, "method": {"name": "r²SCAN+rVV10", "program": "dft", "known_error": "In our tests its isomer shifts missed 16 measured ones by 0.5 mm/s on average, and its quadrupole couplings missed 83 measured ones of various elements, three of them Sb's, by 10% in the median."}, "notes": ["The parameters are for atoms at rest. Velocities are for the γ ray of 37.13 keV. The coupling is eQVzz, for the ground level's tabulated quadrupole moment Q of −543 mb (Stone, IAEA, INDC(NDS)-0833, 2021). A site's number counts its element's sites in the structure's order.", "The isomer shift is against InSb, from the density at the nucleus by a straight line that is fitted to the measured shifts of 16 sites. In our tests that line put InSb itself at +0.47 mm/s, and not at zero. How well it ranks similar crystals hasn't been tested.", "Spin–orbit coupling is left out, which can move the gradients at and beside In and Sb. In our tests it moved some heavy elements' by next to nothing, and Bi's in Bi₂Se₃ by over half."], "caution": "Some of these results are doubtful; see the notes after them.", "structure": {"cell": {"a": 6.012, "b": 6.025, "c": 6.515}, "sites": [["In", "2a", 0, 0, 0], ["Sb", "2a", 0, 0, 0.4454], ["Sb", "2b", 0.5, 0, 0.4939], ["Sb", "2b", 0.5, 0, 0.9285]], "relaxed_in": "r²SCAN+rVV10", "starting_structure": "a calculated one from the Alexandria database"}, "values": {"sites": {"Sb1": {"isomer_shift_mm_per_s": -1.43, "quadrupole_coupling_mm_per_s": -10.41, "Vzz_1e21_V_per_m2": 23.7, "asymmetry": 0.5, "Vzz_axis": "along a (towards a neighbouring Sb)"}, "Sb2": {"isomer_shift_mm_per_s": -2.35, "quadrupole_coupling_mm_per_s": 0.26}, "Sb3": {"isomer_shift_mm_per_s": -1.91, "quadrupole_coupling_mm_per_s": 8.11, "Vzz_1e21_V_per_m2": -18.5, "asymmetry": 0.26, "Vzz_axis": "along a (towards a neighbouring In)"}}, "mean_isomer_shift_mm_per_s": -1.9}, "ground_state": {"method": "r²SCAN+rVV10", "program": "dft", "energy_above_hull_meV_per_atom": 81, "magnetic_order": "none"}, "notes_on_the_results": {"notes": ["At Sb2, a coarser mesh of k-points changes the quadrupole coupling by 0.12 mm/s.", "So its gradient, in 10²¹ V/m², isn't given as a value: Vzz = −0.59 along a (towards a neighbouring Sb) and η = 0.03.", "By Löwdin's projections, Sb1's valence shell holds 1.63 s and 3.35 p electrons, of which the p orbital along the axis of Vzz holds 0.97 electrons, and the two across it 1.19 each on average; Sb2's valence shell holds 1.75 s and 3.14 p electrons, of which the p orbital along the axis of Vzz holds 1.05 electrons, and the two across it 1.05 each on average; Sb3's valence shell holds 1.68 s and 3.25 p electrons, of which the p orbital along the axis of Vzz holds 1.20 electrons, and the two across it 1.02 each on average. These counts move charge from anions to cations, so they compare only between sites with like neighbours, and to about 0.03 electron. In our tests such counts followed large changes of a gradient, but not always those of about 10%. In a few test crystals an s electron was worth about −19 mm/s of shift, and a p electron +1.", "The remaining notes are on the crystal's structure and ground state.", "Another structure of this formula, one built by analogy with a form of InP₃, in space group R-3m, lies 6 meV per atom below the crystal."]}, "run_times": {"this_property": ["r²SCAN+rVV10 single point with electric field gradients, 2 runs (4 atoms): 15 s (3,600 k-points) and 35 s (8,788 k-points) on 16 vCPUs (Intel Xeon).", "r²SCAN+rVV10 single point (4 atoms, 1,944 k-points): 23 s on 16 vCPUs (Intel Xeon).", "Together these used 19 vCPU-minutes."]}}